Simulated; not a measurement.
{"formula": "Rb3Eu(BO3)2", "space_group": "Pnnm", "property": "Mössbauer parameters", "of": {"nucleus": "151Eu"}, "method": {"name": "r²SCAN", "program": "dft", "known_error": "In our tests its isomer shifts missed 26 measured ones by 1.3 mm/s on average, of a range of 14."}, "notes": ["The parameters are for atoms at rest. Velocities are for the γ ray of 21.54 keV. The coupling is eQVzz, for the ground level's tabulated quadrupole moment Q of +903 mb (Stone, IAEA, INDC(NDS)-0833, 2021).", "The isomer shift is against EuF₃, from the density at the nucleus by a straight line that is fitted to the measured shifts of 26 sites. It spreads the shifts of Eu(II) about half as widely again as they are measured. For Eu(III) it has held only in oxides and a fluoride. Beside Cl and Br, r²SCAN left that ion partly divalent, and its shift 4 mm/s too low. We haven't compared this nucleus's calculated couplings with measured ones.", "Spin–orbit coupling is left out, which can move the gradients at and beside Eu. In our tests it moved some heavy elements' by next to nothing, and Bi's in Bi₂Se₃ by over half.", "The gradients are those of the magnetic state, whose order, uneven filling of the orbitals or slight distortion can give a site a gradient or an asymmetry that the structure's symmetry forbids.", "The remaining notes are on the crystal's structure and ground state.", "r²SCAN puts Eu's filled 4f levels too high, which narrows the gap of a compound of divalent Eu or closes it, and its volume can be 5% too small. It also binds trivalent Eu too weakly, by about 0.6 eV for each Eu atom beyond its usual error, in our test against measurement.", "Beside the open 4f shell of trivalent Ce, Eu or Yb, the gap in r²SCAN usually opens at the 4f levels, and was 4 to 8 times too narrow in our tests on five oxides.", "r²SCAN can choose the wrong magnetic order, or give one to a crystal that really has none."], "caution": "The crystal's structure or ground state is in some doubt; see the notes after the results.", "values": {"sites": {"Eu": {"isomer_shift_mm_per_s": 0.3, "quadrupole_coupling_mm_per_s": null}}}, "structure": {"cell": {"a": 7.104, "b": 9.61, "c": 5.695}, "sites": [["Rb", "2a", 0, 0, 0], ["Rb", "4g", 0.2298, 0.3335, 0], ["Eu", "2d", 0, 0.5, 0.5], ["B", "4g", 0.2305, 0.6672, 0], ["O", "4g", 0.3074, 0.7997, 0], ["O", "8h", 0.191, 0.6009, 0.211]], "relaxed_in": "r²SCAN", "starting_structure": "a guess, made by putting other elements into another crystal's structure, and relaxing or resizing it with learned potentials"}, "ground_state": {"method": "r²SCAN", "program": "dft", "energy_above_hull_meV_per_atom": 0, "magnetic_order": "ferromagnetic"}, "notes_on_the_results": {"notes": ["At Eu the calculation gives a quadrupole coupling eQVzz of −6.54 mm/s, from Vzz = −5.21 at 72° to its shortest bond (to O) and η = 0.93, with Vzz in 10²¹ V/m².", "No quadrupole coupling is given as a value, since the f shell isn't half full, and this calculation can't be relied on for which of its orbitals are filled.", "No hyperfine field is given, since in our tests at Eu and Gd its contact part was 3 to 8 times the whole measured field.", "The remaining notes are on the crystal's structure and ground state.", "Its Eu has a moment of about 6 μB, which marks it as trivalent, or nearly so. The real trivalent ion has no moment in its ground state, since its orbital moment, which is left out here, cancels its spin. r²SCAN also puts its one empty majority-spin 4f level at or just above the Fermi level, which closes any real gap or makes it far too narrow."]}, "run_times": {"this_property": ["r²SCAN single point with electric field gradients (24 atoms, 128 k-points, spin-polarised): 8.0 min on 16 vCPUs (Intel Xeon)."]}}